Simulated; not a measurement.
{"formula": "NiCO4", "space_group": "P2_1", "property": "orbital make-up of the electronic states", "method": {"name": "r²SCAN+U (U = 2.4 eV on Ni), with Löwdin's projections of the states", "program": "our DFT code", "known_error": "In our tests on eleven compounds of Cr to Ni, VASP's U, which acts on other orbitals than our DFT code's, gave the d states 1 to 9 points more of the valence edge, in one made the lowest empty state another band's, and moved the d states' centre up by up to 0.4 eV and the anion's p down by up to 0.6 in the five where those were compared, while another choice of orbitals often changes a share by 10 to 60% of itself."}, "notes": ["Our DFT code projects the states on free atoms' orbitals, made orthogonal by Löwdin's method, and our own script averages over energy, so counts and shares are approximate.", "A shell's centre is the mean energy of the middle 80% of its filled states, over all its element's atoms, and its marks are the means around their 10% and 90% points. Its count includes its share of the bonds, so a formally empty shell has one too.", "What a shell has below the lowest energy that is counted, as in the 2s bands of N, O and F, is left out, so its count can be short.", "Energies are from the valence-band top, and states are counted down to −12 eV. A shell may have gaps between its marks, so its centre is a mean and needn't be a level. Weight in a distant band can pull a mark far out, and the centre too.", "The U lowers the filled states of the shell that it acts on and raises the empty ones, so these figures depend on its size.", "The shares of the highest filled and the lowest empty state are means over any states that are degenerate with them. Those within 0.3 eV can differ, since a flatter band nearby can outweigh that state.", "The rest of the states lies in shells that aren't named, such as most elements' outer s, or in no orbital, as between the atoms. Most metals' empty p shells aren't projected on, so their neighbours' counts and shares take in part of that weight.", "The remaining notes are on the crystal's structure and ground state.", "In our tests on oxides, the gap in r²SCAN with a U missed measured ones by 0.5 eV on average, and was about as often too wide as too narrow.", "r²SCAN+U can choose the wrong magnetic order, or give one to a crystal that really has none."], "caution": "The crystal's structure or ground state is in some doubt; see the notes after the results.", "values": {"filled_shells": {"Ni 3d": {"electrons_per_atom": 8.2, "centre_eV": -2.83, "lower_mark_eV": -5.3, "upper_mark_eV": -1.1}, "C 2p": {"electrons_per_atom": 1.4, "centre_eV": -6.44, "lower_mark_eV": -7.6, "upper_mark_eV": -3.8}, "O 2p": {"electrons_per_atom": 4.6, "centre_eV": -3.99, "lower_mark_eV": -8.2, "upper_mark_eV": -0.6}}, "shares_within_0.3_eV_of_the_valence_band_top_percent": {"O 2p": 86, "Ni 3d": 13, "the rest": 1}, "shares_within_0.3_eV_of_the_conduction_band_bottom_percent": {"O 2p": 94, "Ni 3d": 3, "the rest": 3}, "shares_of_the_highest_filled_state_percent": {"O 2p": 87, "Ni 3d": 12, "the rest": 1}, "shares_of_the_lowest_empty_state_percent": {"O 2p": 95, "Ni 3d": 2, "the rest": 3}, "other_spins_edge_below_the_valence_band_top_eV": 0.01, "other_spins_edge_above_the_conduction_band_bottom_eV": 1.54, "top_and_bottom_have_opposite_spins": true}, "structure": {"cell": {"a": 3.093, "b": 8.851, "c": 9.189, "beta": 90.71}, "sites": [["Ni", "2a", 0.109, 0, 0.3778], ["Ni", "2a", 0.1116, 0.8595, 0.8722], ["C", "2a", 0.3029, 0.3209, 0.4055], ["C", "2a", 0.3064, 0.5303, 0.9024], ["O", "2a", 0.0515, 0.7164, 0.2334], ["O", "2a", 0.1187, 0.2068, 0.4572], ["O", "2a", 0.1302, 0.6488, 0.946], ["O", "2a", 0.1356, 0.0982, 0.7537], ["O", "2a", 0.3783, 0.4195, 0.9931], ["O", "2a", 0.3791, 0.4373, 0.4884], ["O", "2a", 0.3902, 0.3306, 0.268], ["O", "2a", 0.391, 0.5068, 0.7654]], "relaxed_in": "r²SCAN+U (U = 2.4 eV on Ni)", "starting_structure": "a calculated one from the Alexandria database"}, "ground_state": {"method": "r²SCAN+U", "program": "our DFT code", "energy_above_hull_meV_per_atom": 106, "magnetic_order": "ferrimagnetic"}, "notes_on_the_results": {"notes": ["The remaining notes are on the crystal's structure and ground state.", "The crystal's relaxation began in space group P2_1/c with 24 atoms in the primitive cell, and didn't keep that symmetry.", "The crystal holds O₂ or O₃ units that are hardly reduced. They gain from oxygen's fitted energy without having reacted, so it looks more stable than it is."]}, "run_times": {"this_property": ["Our DFT code, r²SCAN+U single point with density of states (24 atoms, 72 k-points, 756-point k-mesh for the density of states, spin-polarised): 3.1 min on 16 vCPUs (AMD EPYC)."]}}